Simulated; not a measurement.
{"formula": "Li3VO4·8H2O", "space_group": "P1", "property": "spontaneous polarisation and its reversal", "method": {"name": "r²SCAN+rVV10, by the Berry phase along a path from a relaxed non-polar structure, at 0 K", "program": "The DFT code, with our own scripts for that structure, the path, the branch and the barrier", "known_error": "The error of these figures isn't known, since our tests against measurement counted no such run."}, "notes": ["References were sought only in the crystal's primitive cell. An antipolar order that needs a larger cell wasn't tried, and could lie far lower, even below the crystal.", "The search can miss a real ferroelectric, as in our tests it did NaNO₂, which reverses by turning its groups.", "The remaining notes are on the crystal's structure and ground state.", "In a chromate or an alkali metal's vanadate, the gap in r²SCAN+rVV10 can be too wide, as four were by 15 to 23% in our tests."], "caution": "Some of these results are doubtful; see the notes after them.", "structure": {"cell": {"a": 5.859, "b": 6.448, "c": 7.229, "alpha": 88.92, "beta": 89.54, "gamma": 88.95}, "sites": [["Li", "1a", 0, 0, 0], ["Li", "1a", 0.0929, 0.6165, 0.4833], ["Li", "1a", 0.5005, 0.1096, 0.7679], ["V", "1a", 0.5861, 0.4913, 0.2692], ["O", "1a", 0.0109, 0.4978, 0.7251], ["O", "1a", 0.0135, 0.911, 0.4967], ["O", "1a", 0.0862, 0.1641, 0.2063], ["O", "1a", 0.0871, 0.7135, 0.0332], ["O", "1a", 0.166, 0.1067, 0.7874], ["O", "1a", 0.4223, 0.5956, 0.4433], ["O", "1a", 0.523, 0.6169, 0.0643], ["O", "1a", 0.523, 0.2338, 0.25], ["O", "1a", 0.5633, 0.9733, 0.5354], ["O", "1a", 0.5668, 0.4042, 0.7547], ["O", "1a", 0.6655, -0.0041, 0.9816], ["O", "1a", 0.8719, 0.5117, 0.3106], ["H", "1a", 0.0373, 0.5794, 0.8374], ["H", "1a", 0.0469, 0.9996, 0.3866], ["H", "1a", 0.1147, 0.0334, 0.6757], ["H", "1a", 0.1188, 0.2533, 0.7661], ["H", "1a", 0.2513, 0.1968, 0.2172], ["H", "1a", 0.2521, 0.6789, 0.0523], ["H", "1a", 0.4992, 0.482, 0.6482], ["H", "1a", 0.4997, 0.8379, 0.5005], ["H", "1a", 0.538, 0.486, 0.8683], ["H", "1a", 0.541, 0.0693, 0.4269], ["H", "1a", 0.6115, 0.0846, 0.086], ["H", "1a", 0.6153, 0.8529, 0.0143], ["H", "1a", 0.8461, 0.9268, 0.5139], ["H", "1a", 0.8467, 0.4645, 0.73], ["H", "1a", 1.0018, 0.2916, 0.2442], ["H", "1a", 1.0032, 0.6399, 0.1337]], "relaxed_in": "r²SCAN+rVV10", "starting_structure": "a calculated one from the Materials Project"}, "values": {"spontaneous_polarisation_μC_per_cm2": null, "switching_barrier_upper_bound_meV_per_atom": null, "polar_well_depth_upper_bound_meV_per_atom": null, "ideal_switching_field_upper_bound_MV_per_cm": null}, "ground_state": {"method": "r²SCAN+rVV10", "program": "dft", "energy_above_hull_meV_per_atom": 0, "magnetic_order": "none"}, "notes_on_the_results": {"notes": ["This run failed a check, so its figures are only in these notes, as calculated, and aren't given as values. The route that was found is so long and so high that it says little of the crystal's own polarisation.", "The polarisation came out as 34.9 μC/cm², along [1 −0.95 −0.92]. The polarisation is the change from the reference, a non-polar structure halfway to the reversed crystal, on the one branch that the Berry phase follows over 11 points of a path from there to the crystal, which are interpolated and not relaxed. It is the charge that this route carries, and one that moves other atoms, or turns whole molecules, can give another size or the opposite sign.", "Relaxed with its symmetry held, the reference has space group P-1, and came out 159 meV per atom above the crystal.", "With its own axes and origin, it has a = 5.465 Å, b = 5.629 Å, c = 7.643 Å, alpha = 83.13°, beta = 84.92° and gamma = 88.56°, with Li at 1a (0, 0, 0), Li at 1b (0, 0, 0.5), Li at 1e (0.5, 0.5, 0), V at 1h (0.5, 0.5, 0.5), O at 2i (0.0474, 0.8878, 0.7526), O at 2i (0.1444, 0.6398, 0.0411), O at 2i (0.1624, 0.6412, 0.4896), O at 2i (0.3411, 0.1441, 0.0353), O at 2i (0.3839, 0.1765, 0.4479), O at 2i (0.4441, 0.432, 0.725), H at 1c (0, 0.5, 0), H at 1d (0.5, 0, 0), H at 1f (0.5, 0, 0.5), H at 1g (0, 0.5, 0.5), H at 2i (0.1187, 0.1473, 0.1793), H at 2i (0.1299, 0.6842, 0.6106), H at 2i (0.1593, 0.7954, 0.8301), H at 2i (0.1622, 0.6312, 0.1662), H at 2i (0.3311, 0.2388, 0.9194) and H at 2i (0.4101, 0.1883, 0.3196).", "From the reference to the crystal, the crystal's sites move along the polarisation by Li1 −0.44, Li2 −0.50, Li3 +0.21, V +0.90, O1 −0.50, O2 +0.17, O3 +0.32, O4 +0.24, O5 −0.81, O6 −0.18, O7 −0.02, O8 −0.11, O9 −0.30, O10 +0.17, O11 +0.07, O12 +0.93, H1 +0.12, H2 +0.22, H3 −0.78, H4 −0.73, H5 +0.38, H6 +0.90, H7 +0.59, H8 +0.85, H9 +0.33, H10 −0.24, H11 +0.77, H12 −0.83, H13 −0.20, H14 −1.01, H15 −0.57 and H16 +1.08 Å, measured from the mean of the O atoms. The largest shift in any direction is 2.22 Å, of H.", "Barrier to reversal: at most 550 meV per atom, at 48% of the way from the crystal to the reference. The points between the two are interpolated and not relaxed, so the hump may be far smaller or absent on a better path, and another route could be easier. Without the hump, the barrier would be the reference's own height.", "Ideal switching field: at most 1469 MV/cm, from the path's steepest slope of the energy against the polarisation, with the whole crystal turning over at once. Real crystals switch at far lower fields, by moving the walls between domains, if they don't break down first.", "The path has a gap at every point that was calculated, and the reference's is 1.54 eV.", "The search found only far references, which take a large shear, or a shift of over 1.2 Å for some atom or 0.56 Å as a root mean square. A real crystal may well not switch by so long a route.", "Of five far references that were found, DFT was given only the nearest two.", "A path with a barrier of over 300 meV per atom doesn't show that a field could reverse the crystal."]}, "run_times": {"this_property": ["The learned potential PET-OMat, screening of polarisation-switching paths (32 atoms, 5 paths): 58 s on 4 vCPUs (Intel Xeon).", "r²SCAN+rVV10 relaxation, 4 runs (32 atoms): from 4 s (45 k-points, 2 steps) to 30 s (36 k-points, 28 steps) on 16 vCPUs (AMD EPYC), summing to 68 s.", "r²SCAN+rVV10 single point, 2 runs (32 atoms): 15 s (192 k-points) and 38 s (180 k-points) on 16 vCPUs.", "r²SCAN+rVV10 single point with band energies, 2 runs (32 atoms, 48 k-points): 6 s (bands at 7 k-points) and 16 s (bands at 152 k-points) on 16 vCPUs (AMD EPYC).", "r²SCAN+rVV10 single point with Berry-phase polarisation, 11 runs (32 atoms, 6×6×6 k-mesh): 12 to 24 s each on 16 vCPUs (AMD EPYC), summing to 3.6 min.", "Together these used 99 vCPU-minutes."]}}